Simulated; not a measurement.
{"molecule": "BaF2", "what": "The cross section and rate for the ionisation of barium difluoride by electrons, with its polarisability, in the gas", "formula": "BaF2", "about": "Each species is calculated as one molecule in vacuum, in its lowest form found. Molecules are chosen to fill series, and some have never been made.", "series": ["The ions of MF2, in the gas", "The ions of BaX2, in the gas"], "method": {"structure": "The lowest form found of the neutral, a singlet, from starts that the learned potential OrbMol-v2 proposed. It was relaxed in ωB97X-D3(BJ), in PySCF.", "cross_section": "The binary-encounter-Bethe (BEB) model of Kim and Rudd (Phys. Rev. A 50, 3954), a formula with no fitted constant, on the binding and kinetic energies of Hartree–Fock orbitals from PySCF 2.15.1. Those are in def2-TZVP. The level with the largest share (67%) of the orbital that ωB97X-D3(BJ)'s ion lacks is moved to ωB97M-V's vertical ionisation energy, as is any that lies above that, and the others keep Hartree–Fock's energies, which are often too deep. The rates depend strongly on those levels, so they're rougher than the peak. It's the total over all the ions that a collision gives, but leaves out excitation followed by autoionisation. Orbitals of like energies are listed together. Atoms beyond Ne have that basis uncontracted, and SBKJC core potentials, after Huo and Kim (Chem. Phys. Lett. 319, 576). Ionisation from those cores is left out. Ba's 5p shell would add 12% to BaF2's peak.", "on_G₀W₀'s_levels": "The same sum, on ωB97X-D3(BJ)'s orbitals in that basis, with their binding energies from PySCF's G₀W₀ (density-fitted, by analytic continuation), and with no level moved. Each estimates a band of the photoelectron spectrum, without spin–orbit coupling, though beyond about 20 eV a real band often breaks up into satellites. Levels that DFT puts deeper than 40 eV only keep DFT's energies, and are marked so. A level's make-up is Löwdin's, in the free atoms' orbitals.", "dipole_and_polarisability": "ωB97M-V without its VV10 term, in PySCF, with all electrons in x2c-TZVPPall and diffuse functions. The polarisability is the electronic part alone, from the dipole in small static fields."}, "checks_against_measurements": ["On 13 measured peak cross sections of main-group molecules (etchants, CO2 and halides of Si, Ga, Ge and Sn), BEB on Hartree–Fock's levels is off by a mean of 1.54 Å² (20.6%), and it misses the limits that were set beforehand (20% in values, 50% in their differences, and 85% of those with the right sign). Its mean signed error is -9.8%, and its largest is 3.71 Å². Its differences between related molecules are 38% off, and 10 of the 11 that are clearly not zero have the right sign. On those 13, BEB on G₀W₀'s levels is off by 22.7%, and misses the limits too. On 7 more (alcohols, oxides of nitrogen and C2H2), which are too few to judge, the two are off by 12.5% and 20.6%, or 16.1% and 19.5% with a rough value for SiMe4.", "The rates, and the cross sections away from the peak, aren't checked.", "On 240 measured photoelectron bands up to 20 eV, of 50 small closed-shell molecules with no metal (matched in order), G₀W₀ is off by a mean of 0.24 eV (1.6%) and at most 1.0 eV, which passes the limit of 3% that was set beforehand. On 58 measured first bands of closed shells, many with heavy atoms, G₀W₀ is off by a mean of 0.15 eV (1.3%) and at most 0.5 eV, which passes the limit of 3% that was set beforehand. Radicals' aren't checked.", "On 16 measured polarisabilities (of hydrides, halides, three metallocenes and OsO4), ωB97M-V is off by a mean of 0.31 Å³ (3.6%), which passes the limit of 6% that was set beforehand, as do its trends. It had no case like this one, so this counts as unchecked."], "vertical_ionisation_energy_eV": {"ωB97M-V": 11.06, "PBE0-D3(BJ)": 10.6, "r²SCAN-D4": 10.24, "B2GP-PLYP-D3(BJ)": 11.04, "CCSD(T)": 11.29}, "Hartree–Fock_orbitals_[binding_eV,kinetic_eV,electrons]": [[13.1, 79.5, 6, "moved to the ionisation energy"], [13.4, 78.0, 4], [13.8, 78.7, 2], [37.5, 105.9, 4], [710.8, 1013.4, 4]], "BEB_cross_section_Å²": {"12 eV": 0.156, "15 eV": 0.84, "20 eV": 2.12, "30 eV": 3.8, "50 eV": 5.3, "70 eV": 5.81, "100 eV": 5.91, "200 eV": 5.08, "500 eV": 3.2, "1000 eV": 2.0}, "its_peak": {"eV": 90, "Å²": 5.92}, "BEB_rate_coefficient_for_Maxwellian_electrons_m³_per_s": {"kT = 2 eV": {"value": 1.2e-16, "with_the_methods'_highest_and_lowest_ionisation_energies": [1e-16, 1.8e-16]}, "kT = 3 eV": {"value": 1.1e-15, "with_the_methods'_highest_and_lowest_ionisation_energies": [9.8e-16, 1.4e-15]}, "kT = 5 eV": {"value": 7.3e-15, "with_the_methods'_highest_and_lowest_ionisation_energies": [7e-15, 8.9e-15]}, "kT = 10 eV": {"value": 3.9e-14, "with_the_methods'_highest_and_lowest_ionisation_energies": [3.7e-14, 4.4e-14]}}, "on_G₀W₀'s_levels": {"G₀W₀_levels_[binding_eV,kinetic_eV,electrons,make-up]": [[11.4, 80.9, 6, "98% F 2p"], [11.7, 77.8, 4, "96% F 2p"], [12.1, 78.2, 2, "96% F 2p"], [32.1, 107.2, 4, "98% F 2s"], [669.4, 1012.9, 4, "100% F 1s", "DFT's"]], "BEB_cross_section_Å²": {"12 eV": 0.117, "15 eV": 1.05, "20 eV": 2.42, "30 eV": 4.18, "50 eV": 5.78, "70 eV": 6.3, "100 eV": 6.38, "200 eV": 5.45, "500 eV": 3.43, "1000 eV": 2.14}, "its_peak": {"eV": 88, "Å²": 6.4}, "BEB_rate_coefficient_for_Maxwellian_electrons_m³_per_s": {"kT = 2 eV": 1.3e-16, "kT = 3 eV": 1.2e-15, "kT = 5 eV": 8.4e-15, "kT = 10 eV": 4.3e-14}, "agreement": "Its first level, at 11.37 eV, is 3% above ωB97M-V's vertical ionisation energy. Its peak is 8% above that on Hartree–Fock's levels, and its rate at kT = 3 eV is 17% above theirs."}, "in_ωB97M-V": {"dipole_moment_D": 6.66, "mean_polarisability_Å³": 4.64}, "atoms_in_ωB97X-D3(BJ)_Å": "Ba 0.000 0.000 0.000; F -2.078 -0.530 0.585; F 1.217 -1.289 -1.340", "run_times": ["ωB97X-D3(BJ) relaxations of a neutral species, with its vibrations, and its single points in four functionals and with spin–orbit coupling, and its ions at that structure, its Hartree–Fock orbitals and its dipole in small fields, in PySCF (3 atoms): 105 s on 4 vCPUs (AMD EPYC).", "ωB97X-D3(BJ) single points of a neutral and its cation, with the neutral's Hartree–Fock orbitals and G0W0 levels, in PySCF (3 atoms): 14 s on 4 vCPUs (AMD EPYC)."]}